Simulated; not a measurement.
{"series": "Loss of vinyl from Zn(vinyl)Z as a radical, in the gas", "what_changes": "the ligand Z, which stays", "about": "These values are gathered from the members' own records, and the series may have further members that aren't given here. A pair of members is compared in the methods that have both. The methods disagree on it if two put it in opposite orders, each by more than any stated margin, and it's otherwise too close to tell if one is within that margin. Signs are counted likewise. A percentage is null where the mean size is within the margin. Agreement between methods doesn't show that they're right.", "quantities": [{"quantity": "the reaction's enthalpy at 298 K, in kJ/mol", "methods_and_checks": ["Single points, in Gaussian bases, on PBE0-D3(BJ) structures, with shared vibrational and spin–orbit terms. CCSD(T) is in a triple-zeta basis, with MP2's correction to quadruple zeta. A member may never have been made. The check that follows covers only the members that are marked as within it. On 36 measured main-group bond enthalpies (nearly all to H, halogens or alkyls, and none of them to Ga or In), ωB97M-V is off by a mean of 10 kJ/mol (3.1%), and passes the marks that were set beforehand."], "members": [{"member": "ZnH(vinyl) (Z = H)", "ωB97M-V": 339.6, "PBE0-D3(BJ)": 324.4, "r²SCAN-D4": 315.2, "ωB97M(2)": 345.6, "CCSD(T)": 352.5}, {"member": "ZnMe(vinyl) (Z = Me)", "ωB97M-V": 339.7, "PBE0-D3(BJ)": 324.8, "r²SCAN-D4": 315.8, "ωB97M(2)": 346.6, "CCSD(T)": 351.2}, {"member": "Zn(vinyl)2 (Z = vinyl, vinyl)", "ωB97M-V": 343.1, "PBE0-D3(BJ)": 328.3, "r²SCAN-D4": 318.6, "ωB97M(2)": 349.9, "CCSD(T)": 354.8}, {"member": "Zn(vinyl)Cl (Z = Cl)", "ωB97M-V": 341.5, "PBE0-D3(BJ)": 327.0, "r²SCAN-D4": 319.1, "ωB97M(2)": 346.5, "CCSD(T)": 354.3}], "agreement": {"margin": 4.0, "all methods": {"on_each_member's_sign": {"agree": 4, "disagree": 0}, "on_each_pair's_order": {"agree": 0, "disagree": 0, "too_close_to_tell": 6}}, "PBE0-D3(BJ) against ωB97M-V": {"on_each_member's_sign": {"agree": 4, "disagree": 0}, "on_each_pair's_order": {"agree": 0, "disagree": 0, "too_close_to_tell": 6}, "mean_difference": -14.9, "mean_absolute_difference_as_percent_of_the_mean_size": 4.4, "mean_absolute_difference_in_changes_between_members_as_percent_of_their_mean_size": null}, "r²SCAN-D4 against ωB97M-V": {"on_each_member's_sign": {"agree": 4, "disagree": 0}, "on_each_pair's_order": {"agree": 0, "disagree": 0, "too_close_to_tell": 6}, "mean_difference": -23.8, "mean_absolute_difference_as_percent_of_the_mean_size": 7.0, "mean_absolute_difference_in_changes_between_members_as_percent_of_their_mean_size": null}, "ωB97M(2) against ωB97M-V": {"on_each_member's_sign": {"agree": 4, "disagree": 0}, "on_each_pair's_order": {"agree": 0, "disagree": 0, "too_close_to_tell": 6}, "mean_difference": 6.17, "mean_absolute_difference_as_percent_of_the_mean_size": 1.8, "mean_absolute_difference_in_changes_between_members_as_percent_of_their_mean_size": null}, "CCSD(T) against ωB97M-V": {"on_each_member's_sign": {"agree": 4, "disagree": 0}, "on_each_pair's_order": {"agree": 0, "disagree": 0, "too_close_to_tell": 6}, "mean_difference": 12.2, "mean_absolute_difference_as_percent_of_the_mean_size": 3.6, "mean_absolute_difference_in_changes_between_members_as_percent_of_their_mean_size": null}}}, {"quantity": "the length of the bond that breaks, in Å", "methods_and_checks": ["Relaxed in PBE0-D3(BJ), in the DFT code. On 33 measured gas-phase bond lengths, PBE0-D3(BJ) is off by a mean of 0.009 Å (0.5%), and passes the marks that were set beforehand."], "members": [{"member": "ZnH(vinyl) (Z = H)", "PBE0-D3(BJ)": 1.914}, {"member": "ZnMe(vinyl) (Z = Me)", "PBE0-D3(BJ)": 1.915}, {"member": "Zn(vinyl)2 (Z = vinyl, vinyl)", "PBE0-D3(BJ)": 1.91}, {"member": "Zn(vinyl)Cl (Z = Cl)", "PBE0-D3(BJ)": 1.896}]}]}